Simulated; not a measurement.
{"formula": "Zr4Fe4Si7", "space_group": "I4/mmm", "property": "magnetic ground state among collinear orders", "method": {"name": "r²SCAN", "program": "dft", "known_error": "On metals of V to Ni other than oxides and halides in our tests, it told rightly whether a magnet has a net moment or is an antiferromagnet in 82 of 96, made strong magnets' net moments 14% too large on average, and gave moments to 13 of 22 that have no magnetic order."}, "notes": ["The moments are spins alone, and a site's is that within a sphere whose radius is about 0.4 of its atom's shortest bond.", "r²SCAN can give a metal moments that are too large, or that the real one lacks, and can choose the wrong order."], "caution": "Some of these results are doubtful; see the notes after them.", "values": {"magnetic_order": "antiferromagnetic", "kind_of_order_is_decided_in_this_method": true, "net_moment_μB_per_formula_unit": 0.0, "site_moments_μB": {"Fe": [1.73, -1.73]}, "list_of_orders": [{"order": "the ground state's order (spins opposed in none of the Fe–Fe pairs at 2.49 Å, all at 3.79 Å and all at 3.87 Å)", "energy_meV_per_magnetic_atom": -42}, {"order": "spins opposed in none of the Fe–Fe pairs at 2.49 Å, all at 3.79 Å and half at 3.87 Å", "energy_meV_per_magnetic_atom": -23}, {"order": "spins opposed in none of the Fe–Fe pairs at 2.49 Å, none at 3.79 Å and all at 3.87 Å", "energy_meV_per_magnetic_atom": -21}, {"order": "spins opposed in none of the Fe–Fe pairs at 2.49 Å, half at 3.79 Å and half at 3.87 Å", "energy_meV_per_magnetic_atom": -17.8}, {"order": "parallel spins", "energy_meV_per_magnetic_atom": 0}, {"order": "spins opposed in all of the Fe–Fe pairs at 2.49 Å, all at 3.79 Å and all at 3.87 Å", "energy_meV_per_magnetic_atom": 145}]}, "structure": {"cell": {"a": 13.122, "c": 4.996}, "sites": [["Zr", "8h", 0.3632, 0.3632, 0], ["Zr", "8i", 0.1973, 0, 0], ["Fe", "16k", 0.1478, 0.6478, 0.25], ["Si", "4e", 0, 0, 0.2489], ["Si", "8h", 0.2103, 0.2103, 0], ["Si", "8i", 0.4098, 0, 0], ["Si", "8j", 0.201, 0.5, 0]], "relaxed_in": "r²SCAN", "starting_structure": "a measured one from the Crystallography Open Database"}, "ground_state": {"method": "r²SCAN", "program": "dft", "energy_above_hull_meV_per_atom": 0}, "notes_on_the_results": {"notes": ["By their coarse meshes of k-points, the list's energies can be several meV off.", "Spins are parallel out to 2.50 Å, and opposed in all of the Fe–Fe pairs at 3.79 Å and in all at 3.88 Å.", "This is the lowest state found from 35 collinear starts. The list's distances and energies, per Fe, are from rougher runs with fewer k-points, on the structure relaxed from parallel spins. With the two compared states relaxed and with the full k-points, this state lies 44 meV per Fe below parallel spins. The list leaves out further states, from −13.7 up."]}}